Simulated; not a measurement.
{"formula": "Mg5Pd3Ag", "space_group": "P6_3/mcm", "property": "relaxed structure and formation energy", "method": {"name": "r²SCAN", "program": "dft", "known_error": "On alloys and other crystals with few anions or none in our tests, it missed measured formation enthalpies by 0.05 eV per atom and volumes by 1.5% on average. Its competing phases and elements may have used any of our builds. Put on one zero, their energies agreed within 0.13 meV per atom in nine of ten, but about one magnetic run in fifty ended in another state."}, "notes": ["A learned potential took the relaxation's first steps, and DFT finished it. No distortion of lower symmetry was looked for, except any that an order of spins or orbitals brings, so the crystal may be unstable against one.", "The hull is built from a list of measured and predicted phases of these elements, in the same method. Most of those were relaxed by a learned potential and then loosely by DFT, which in a few left the potential's cell as it was.", "In our tests the cohesive energies of 22 transition metals missed by 0.4 eV per atom on average, and a compound carries its elements' errors in proportion.", "The states at the Fermi level are averaged over about 0.1 eV.", "A label such as Mg1 counts that element's sites, in the structure's order.", "The formation energy is relative to hcp Mg, fcc Pd (ferromagnetic in r²SCAN, unlike the real metal; the moments lower that metal by about 10 meV per Pd atom) and fcc Ag.", "Our list of phases has no other structure of this formula, so none was compared."], "structure": {"cell": {"a": 7.962, "c": 5.599}, "sites": [["Mg", "4d", "1/3", "2/3", 0], ["Mg", "6g", 0.3022, 0, 0.25], ["Pd", "6g", 0.6326, 0, 0.25], ["Ag", "2b", 0, 0, 0]], "relaxed_in": "r²SCAN", "before_relaxation": {"source": "a calculated one from the Alexandria database", "space_group": "P6_3/mcm", "cell": {"a": 8.026, "c": 5.648}, "sites": [["Mg", "4d", "1/3", "2/3", 0], ["Mg", "6g", 0.3034, 0, 0.25], ["Pd", "6g", 0.6334, 0, 0.25], ["Ag", "2b", 0, 0, 0]]}}, "values": {"formation_energy_eV_per_atom": -0.479, "energy_above_hull_meV_per_atom": 63, "cohesive_energy_eV_per_atom": 3.11, "band_gap_eV": 0.0, "states_at_fermi_level_per_eV_per_atom": 0.33, "unenhanced_sommerfeld_coefficient_mJ_per_K2_per_mol_of_atoms": 0.78, "density_g_per_cm3": 5.93, "volume_Å3_per_atom": 17.08, "magnetic_order": "none", "dimensions_of_bonding": 3, "is_polar": false, "nearest_neighbours_Å": {"Mg–Pd": 2.63, "Mg–Ag": 2.78, "Mg–Mg": 2.8}, "neighbours": {"Mg1": "8 Mg (2 at 2.80 and 6 at 3.12 Å) and 6 Pd at 2.89 Å", "Mg2": "5 Pd (1 at 2.63, 2 at 2.70 and 2 at 2.85 Å), 2 Ag at 2.78 Å and 4 Mg at 3.12 Å", "Pd": "9 Mg at 2.63 to 2.89 Å and 2 Ag at 3.24 Å", "Ag": "6 Mg at 2.78 Å, 2 Ag at 2.80 Å and 6 Pd at 3.24 Å"}, "shortest_distances_of_other_pairs_Å": {"Pd–Pd": 3.51}, "lowest_mixture_of_other_formulas": [{"formula": "Mg5Pd4Ag", "space_group": "P4/mmm", "share_of_atoms": 0.476, "formation_energy_eV_per_atom": -0.617, "structure_is_from": "Alexandria"}, {"formula": "Mg2Pd", "space_group": "Fd-3m", "share_of_atoms": 0.333, "formation_energy_eV_per_atom": -0.528, "structure_is_from": "the Materials Project"}, {"formula": "Mg3PdAg2", "space_group": "P4/mmm", "share_of_atoms": 0.191, "formation_energy_eV_per_atom": -0.381, "structure_is_from": "Alexandria"}], "energy_above_that_mixture_meV_per_atom": 63}, "notes_on_the_results": {"notes": ["No lower state came from starting with parallel or opposed spins."]}, "run_times": {"relaxation_and_ground_state": ["The learned potential PET-MAD, first guess at the structure, which DFT may not use (18 atoms): 11 s on 4 vCPUs (Intel Xeon).", "r²SCAN single point, 4 runs (18 atoms): from 21 s (175 k-points, light settings) to 27 s (36 k-points, spin-polarised) on 4 vCPUs (Intel Xeon), summing to 93 s.", "r²SCAN single point, 9 runs: from 8 s (18 atoms, 175 k-points, spin-polarised, light settings) to 80 s (36 atoms, 126 k-points, spin-polarised, light settings) on 16 vCPUs, summing to 4.1 min.", "r²SCAN relaxation, 2 runs (18 atoms): 9 s (175 k-points, 5 steps) and 31 s (441 k-points, 6 steps) on 16 vCPUs (Intel Xeon).", "r²SCAN single point with band energies (18 atoms, 175 k-points, bands at 96 k-points): 20 s on 16 vCPUs (Intel Xeon).", "Together these used 89 vCPU-minutes."]}}